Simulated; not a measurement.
{"material": "amorphous Al₀.₆Y₀.₄O₁.₂₉N₀.₁₄ on GaN", "family": "amorphous insulators on GaN and silicon carbide", "design": {"channel": "GaN", "host": "Al", "guest": "Y", "share": 0.4, "nitrogen": 0.1}, "what": "one cell of amorphous Al₀.₆Y₀.₄O₁.₂₉N₀.₁₄", "formula": "Al28Y19N7O60", "method": "Quenched from the melt with the learned potential PET-MAD, which also gave the vibrations, and relaxed with its cell in r²SCAN (our DFT code). The gap with vibrations is from one snapshot, so its difference from the gap at rest is noisy. A gap is at Γ. It passes over one filled level for every 20 anions, and up to as many empty ones that are spread over fewer than ten atoms. The optical permittivity is from r²SCAN in VASP.", "check_against_measurements": {"summary": "Barriers for holes were compared with 18 photoemission values from three groups, mostly of simple oxides on GaN. A change of insulator within one group's values was 0.63 eV off, against 1.03 eV for predicting no change, but among the metal oxides alone it was hardly better than predicting no change. Barriers for electrons failed the same check (1.6 eV off, no better than no change), and oxynitrides, the interface's own dipole and the other properties are unchecked.", "properties": {"barrier for holes": {"bar": "missed, with an error in a change of 0.63 eV, where 0.5 was allowed and predicting no change gives 1.03", "least_change_taken_as_resolved": "0.65 eV"}}, "failed": {"barrier for electrons": "an error in a change of 1.63 eV, against a bar of 0.50 and 1.60 for predicting no change"}}, "known_limit": "Against 12 measured cases on GaN and SiC, ten of this method's conduction edges were within about 0.8 eV, as often high as low. MgO's was about 3 eV too low, and that of an oxide of Al and Ti 1.5 eV too high. So a change in the barrier for electrons between insulators was no better than predicting none.", "caveats": ["By our own rule, a cell is partly crystallised if its cations' strongest Bragg peak is over half a perfect crystal's. Glassy ones have 0.15 to 0.4 of it, and some lie between.", "The hybrid's gaps of these glasses can miss those of real films by about 2 eV either way. Silica's is 9.9 eV against a measured 8.9 (Afanas'ev and Stesmans, 2000), and MgO's barriers on GaN are 2.3 eV for holes and 0.1 for electrons, against a measured 1.2 and 2.8 (Supardan and colleagues, 2019)."], "quench_ps": 13.8, "partly_crystallised": false, "density_g_cm3": 3.844, "optical_permittivity_zz": 3.255, "gap_ev": {"r2scan": 3.989, "hse06": 4.882, "dielectric_dependent_pbe0": 6.108, "dielectric_dependent_pbe0_with_vibrations": 5.804}, "cations": {"Al": {"anions_around": 4.179, "median_bond_angstrom": 1.796}, "Y": {"anions_around": 6.737, "median_bond_angstrom": 2.345}}, "largest_force_left_ev_angstrom": 0.038, "structure_from_learned_potential": {"lattice_angstrom": [[11.523, 0.0, 0.0], [0.0, 11.523, 0.0], [0.0, 0.0, 11.523]], "sites_fractional": [["Y", 0.6158, 0.486, 0.6284], ["Al", 0.4666, 0.0168, 0.1434], ["Al", 0.8879, 0.2818, 0.9385], ["Al", 0.2221, 0.0441, 0.0217], ["Al", 0.2334, 0.1602, 0.545], ["O", 0.9518, 0.8843, 0.9227], ["O", 0.5497, 0.1502, 0.8539], ["O", 0.7021, 0.1956, 0.641], ["Al", 0.898, 0.4408, 0.778], ["Y", 0.9011, 0.1827, 0.66], ["O", 0.6048, 0.3695, 0.7872], ["O", 0.6144, 0.6644, 0.935], ["Al", 0.9397, 0.6692, 0.3778], ["O", 0.1062, 0.0584, 0.1227], ["O", 0.2109, 0.855, 0.7233], ["O", 0.3027, 0.7904, 0.4541], ["O", 0.7398, 0.9473, 0.9042], ["O", 0.0232, 0.5347, 0.7805], ["O", 0.2803, 0.3756, 0.764], ["Al", 0.6599, 0.2283, 0.7858], ["O", 0.7982, 0.1947, 0.8449], ["Y", 0.0674, 0.7136, 0.691], ["Al", 0.1695, 0.8824, 0.456], ["Al", 0.3778, 0.812, 0.317], ["O", 0.9226, 0.6319, 0.9878], ["O", 0.533, 0.9106, 0.0546], ["Y", 0.6696, 0.6988, 0.3624], ["O", 0.6347, 0.7886, 0.7623], ["O", 0.6105, 0.678, 0.5477], ["Al", 0.117, 0.5663, 0.4663], ["O", 0.4198, 0.9652, 0.2912], ["Y", 0.1254, 0.3909, 0.6675], ["Al", 0.6795, 0.0646, 0.5672], ["O", 0.4689, 0.5681, 0.7479], ["O", 0.9982, 0.3113, 0.831], ["O", 0.3407, 0.332, 0.987], ["N", 0.8962, 0.0161, 0.2496], ["Y", 0.3822, 0.6372, 0.5741], ["O", 0.7421, 0.4638, 0.4704], ["Y", 0.1446, 0.2982, 0.0389], ["O", 0.8252, 0.4206, 0.9129], ["Al", 0.0701, 0.8164, 0.9829], ["O", 0.3712, 0.9752, 0.8233], ["Al", 0.5628, 0.964, 0.3617], ["Al", 0.9018, 0.8667, 0.5706], ["N", 0.3437, 0.0984, 0.1034], ["O", 0.1004, 0.663, 0.3439], ["O", 0.9636, 0.0534, 0.7779], ["N", 0.8454, 0.6158, 0.2609], ["Al", 0.8592, 0.4971, 0.5609], ["Al", 0.888, 0.1593, 0.1684], ["O", 0.3637, 0.4267, 0.2909], ["O", 0.6153, 0.0959, 0.4277], ["O", 0.9519, 0.2756, 0.0803], ["O", 0.5925, 0.0848, 0.2019], ["O", 0.4643, 0.4787, 0.5097], ["Al", 0.8917, 0.6953, 0.1279], ["Y", 0.7444, 0.4333, 0.2628], ["O", 0.4561, 0.5249, 0.0355], ["O", 0.5888, 0.5388, 0.2932], ["O", 0.9243, 0.3733, 0.631], ["O", 0.1979, 0.9053, 0.9612], ["O", 0.5126, 0.7559, 0.2735], ["N", 0.8256, 0.0047, 0.5323], ["O", 0.8687, 0.8029, 0.4246], ["Y", 0.4598, 0.3601, 0.1328], ["Y", 0.2421, 0.0921, 0.272], ["O", 0.0554, 0.8551, 0.5516], ["Al", 0.5858, 0.8161, 0.616], ["Al", 0.4956, 0.443, 0.3679], ["Al", 0.05, 0.5759, 0.9282], ["N", 0.9705, 0.5949, 0.516], ["O", 0.1027, 0.1942, 0.6174], ["O", 0.6936, 0.9002, 0.3133], ["O", 0.6455, 0.3839, 0.0981], ["O", 0.1282, 0.7045, 0.8914], ["O", 0.199, 0.5955, 0.597], ["Al", 0.2934, 0.8433, 0.8536], ["Y", 0.7949, 0.7619, 0.875], ["Al", 0.5153, 0.6992, 0.8127], ["Y", 0.7317, 0.9515, 0.1153], ["O", 0.523, 0.8798, 0.4819], ["O", 0.193, 0.1435, 0.9066], ["O", 0.5655, 0.3143, 0.3178], ["Y", 0.6458, 0.4772, 0.9404], ["N", 0.032, 0.7908, 0.1362], ["O", 0.3909, 0.7366, 0.9061], ["O", 0.8506, 0.0877, 0.0362], ["O", 0.1602, 0.423, 0.4499], ["O", 0.2319, 0.0122, 0.5072], ["O", 0.7904, 0.5289, 0.7021], ["Al", 0.0301, 0.9463, 0.2023], ["Al", 0.6449, 0.1876, 0.3044], ["Al", 0.8752, 0.019, 0.9], ["Y", 0.3823, 0.9531, 0.6166], ["O", 0.8894, 0.7881, 0.6994], ["O", 0.5854, 0.9802, 0.6573], ["O", 0.3019, 0.7468, 0.1976], ["O", 0.7843, 0.2342, 0.2603], ["N", 0.149, 0.9107, 0.3048], ["O", 0.1834, 0.2807, 0.2218], ["O", 0.3219, 0.1364, 0.6662], ["Al", 0.2416, 0.3508, 0.344], ["Al", 0.8281, 0.9513, 0.3764], ["O", 0.2824, 0.2221, 0.4186], ["O", 0.7723, 0.7779, 0.0817], ["Al", 0.1547, 0.762, 0.2361], ["Y", 0.4824, 0.7091, 0.0877], ["Y", 0.5605, 0.9643, 0.857], ["Y", 0.1441, 0.0389, 0.7536], ["Y", 0.3234, 0.5043, 0.899], ["Y", 0.3677, 0.2121, 0.8389], ["O", 0.4409, 0.7841, 0.681], ["O", 0.1496, 0.4824, 0.9902]]}, "structure_after_r2scan": {"lattice_angstrom": [[11.529, -0.068, 0.37], [-0.068, 11.637, 0.03], [0.37, 0.03, 11.291]], "sites_fractional": [["Y", 0.6126, 0.4844, 0.6276], ["Al", 0.4696, 0.0124, 0.1443], ["Al", 0.8843, 0.2704, 0.9497], ["Al", 0.2323, 0.0456, 0.0176], ["Al", 0.242, 0.1621, 0.5424], ["O", 0.9555, 0.8919, 0.9271], ["O", 0.5531, 0.147, 0.8531], ["O", 0.7012, 0.1972, 0.6315], ["Al", 0.8992, 0.4334, 0.7911], ["Y", 0.9011, 0.1812, 0.6469], ["O", 0.5882, 0.3644, 0.7896], ["O", 0.6138, 0.6608, 0.933], ["Al", 0.9388, 0.667, 0.381], ["O", 0.1108, 0.065, 0.1216], ["O", 0.2143, 0.862, 0.7193], ["O", 0.2968, 0.7931, 0.4556], ["O", 0.7427, 0.9488, 0.9065], ["O", 0.0209, 0.5342, 0.7819], ["O", 0.2847, 0.3777, 0.7592], ["Al", 0.6603, 0.2321, 0.7806], ["O", 0.8008, 0.2147, 0.8275], ["Y", 0.0657, 0.7165, 0.6884], ["Al", 0.1714, 0.8893, 0.4552], ["Al", 0.3766, 0.8088, 0.3155], ["O", 0.9215, 0.6376, 0.9867], ["O", 0.5387, 0.9054, 0.0572], ["Y", 0.6698, 0.6972, 0.356], ["O", 0.6329, 0.7925, 0.7627], ["O", 0.6129, 0.6775, 0.5485], ["Al", 0.1152, 0.5672, 0.4656], ["O", 0.4226, 0.9579, 0.293], ["Y", 0.1291, 0.3901, 0.6714], ["Al", 0.679, 0.0654, 0.5643], ["O", 0.4687, 0.57, 0.7499], ["O", 0.0092, 0.3132, 0.8501], ["O", 0.3394, 0.3314, 0.9819], ["N", 0.8923, 0.0158, 0.239], ["Y", 0.3845, 0.6406, 0.5714], ["O", 0.7507, 0.4526, 0.4791], ["Y", 0.1382, 0.3026, 0.0287], ["O", 0.8243, 0.4125, 0.9314], ["Al", 0.0699, 0.8189, 0.9807], ["O", 0.3766, 0.9713, 0.8227], ["Al", 0.5614, 0.9612, 0.3618], ["Al", 0.9007, 0.8689, 0.5714], ["N", 0.3524, 0.0947, 0.1004], ["O", 0.1, 0.6621, 0.3405], ["O", 0.9611, 0.0556, 0.766], ["N", 0.8466, 0.613, 0.2659], ["Al", 0.8616, 0.4911, 0.5713], ["Al", 0.8858, 0.1617, 0.1704], ["O", 0.3636, 0.4351, 0.2916], ["O", 0.6087, 0.0908, 0.43], ["O", 0.951, 0.2834, 0.095], ["O", 0.5941, 0.0801, 0.2027], ["O", 0.4617, 0.4785, 0.515], ["Al", 0.8905, 0.6975, 0.1309], ["Y", 0.7482, 0.4298, 0.263], ["O", 0.4554, 0.5194, 0.0374], ["O", 0.5975, 0.5323, 0.3023], ["O", 0.9305, 0.3709, 0.6399], ["O", 0.198, 0.908, 0.9603], ["O", 0.507, 0.7412, 0.2763], ["N", 0.8246, 0.0036, 0.5292], ["O", 0.8717, 0.8042, 0.4239], ["Y", 0.4498, 0.3505, 0.1311], ["Y", 0.2394, 0.0968, 0.2705], ["O", 0.0542, 0.8623, 0.5554], ["Al", 0.5849, 0.8161, 0.6154], ["Al", 0.4913, 0.4397, 0.3693], ["Al", 0.0511, 0.5787, 0.9271], ["N", 0.9678, 0.5974, 0.5225], ["O", 0.1088, 0.1965, 0.6181], ["O", 0.6936, 0.8966, 0.3132], ["O", 0.6367, 0.3778, 0.0999], ["O", 0.1285, 0.7091, 0.8845], ["O", 0.1988, 0.5973, 0.5924], ["Al", 0.295, 0.8405, 0.8497], ["Y", 0.7884, 0.7602, 0.8781], ["Al", 0.5142, 0.6994, 0.8142], ["Y", 0.7328, 0.9514, 0.1133], ["O", 0.5197, 0.8715, 0.482], ["O", 0.2023, 0.1453, 0.904], ["O", 0.5526, 0.3075, 0.3234], ["Y", 0.6458, 0.4732, 0.9388], ["N", 0.0301, 0.7937, 0.1382], ["O", 0.3878, 0.7361, 0.9122], ["O", 0.8543, 0.1124, 0.0196], ["O", 0.152, 0.4235, 0.4499], ["O", 0.2388, 0.0174, 0.4986], ["O", 0.7846, 0.5157, 0.7182], ["Al", 0.0323, 0.9498, 0.1992], ["Al", 0.6354, 0.1863, 0.3059], ["Al", 0.8792, 0.0171, 0.8947], ["Y", 0.3821, 0.9512, 0.6153], ["O", 0.886, 0.7887, 0.7035], ["O", 0.5842, 0.9767, 0.6543], ["O", 0.3017, 0.752, 0.1945], ["O", 0.7782, 0.2311, 0.2663], ["N", 0.1449, 0.9149, 0.3028], ["O", 0.1916, 0.2853, 0.2147], ["O", 0.3255, 0.1339, 0.6625], ["Al", 0.2388, 0.3546, 0.3407], ["Al", 0.8265, 0.9471, 0.3732], ["O", 0.2856, 0.229, 0.412], ["O", 0.7684, 0.7762, 0.0907], ["Al", 0.1524, 0.7672, 0.2345], ["Y", 0.4785, 0.7026, 0.0885], ["Y", 0.5608, 0.9646, 0.858], ["Y", 0.145, 0.0433, 0.7562], ["Y", 0.3292, 0.5023, 0.8985], ["Y", 0.3776, 0.2204, 0.828], ["O", 0.4381, 0.7815, 0.6861], ["O", 0.1503, 0.4894, 0.9883]]}, "run_times": ["r²SCAN and HSE06 on the channel's crystal in our DFT code (4 atoms): 11 s on 16 vCPUs (Intel Xeon).", "melt, quench and vibrations of the glass with PET-MAD, 6 runs (114 atoms): 3,074 to 3,183 s each on 4 vCPUs (AMD EPYC).", "r²SCAN relaxation of the glass in our DFT code, 6 runs (114 atoms): 112 to 227 s each on 16 vCPUs (AMD EPYC).", "levels of the glass in our DFT code, once with HSE06 and twice with dielectric-dependent PBE0, 6 runs (114 atoms): 201 to 405 s each on 16 vCPUs (AMD EPYC, Intel Xeon).", "melt and quench of the insulator on the channel with PET-MAD, 10 runs (298 atoms): 1,437 to 3,565 s each on 16 vCPUs (AMD EPYC).", "r²SCAN relaxation of the stack in our DFT code, 10 runs (388 atoms): 409 to 1,476 s each on 16 vCPUs (AMD EPYC, Intel Xeon)."]}